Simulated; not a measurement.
{"material": "amorphous SiO₂/largely crystalline HfO₂ with an oxide layer of 75% Zr and 25% P", "family": "dipole layers between amorphous silica and largely crystalline hafnia", "design": {"dopant": "P", "codopant": "Zr", "share": 75}, "added_cations_1e14_per_cm2": {"P": 1.81, "Zr": 5.44}, "method": "Learned potentials made this structure. NEP89 quenched the two films, and PET-MAD relaxed them, and then, with every mass set to 25 u, melted the middle of the stack at 5000 K, held it at 3200 K for 4.5 ps, cooled it to 1400 K in 9 ps and then to 100 K, and relaxed it. r²SCAN at 500 eV (PAW, Γ point, dipole correction) then relaxed it for up to 12 steps, towards 0.12 eV/Å. Atoms tagged 0 stayed where the potentials put them, and those tagged 2 moved as one body. The undoped stacks' and crystalline oxides' values were calculated beforehand in the DFT code, with the same PAW files. A threshold shift is the vacuum step of a blank, which is the same stack with a layer of HfO₂, less this stack's. In trials with P alone, no chain of bonds joined the silica to the hafnia in 3 of 16 cells. The shift of such a cell is that of two separate faces with the oxide between them, and not of a bonded gate stack.", "check_against_measurements": "This method missed its check: for six elements, differences between mean shifts were 0.32 V off, where 0.25 was allowed and predicting no change gives 0.44. That supports a large change's direction, and not its size. The other quantities are unchecked. No measured shift was compared for P. No measured shift was compared for Zr.", "limits": "There is no silicon channel, gate metal or fixed charge, and the layer was put at the interface by hand. The potentials have no explicit long-range electrostatics. PET-MAD's energies favour large dipoles more than r²SCAN's do, so it probably exaggerates differences between layers. The slab's free faces can set its gap. The melt's height is fixed by an assumed volume for each oxide, which the added thickness mostly repeats.", "note": "This is one small glass. Its step scatters from glass to glass by 0.6 to 1.2 V, depending on the layer, so only the mean of many is a prediction. A state's shares are as the DFT code divides it among the atoms, and another division would give other shares.", "zero_of_the_shifts": "The blank only adds HfO₂ to HfO₂, which should shift nothing, yet its vacuum step lies 0.26 ± 0.05 V from that of the stack with no layer, for an unknown cause. So the zero of these shifts is unsure by about that much, and those from the blank were mostly more negative than the measured ones. This layer's mean shift is negative from the blank and positive from the stack with no layer, so the calculation doesn't show which way it moves a threshold.", "threshold_shift_of_all_cells_V": {"mean": -0.114, "standard_error": 0.075, "cells": 125, "mean_from_the_stack_with_no_layer": 0.138}, "r2SCAN": {"vacuum_step_hafnia_less_silica_eV": -1.25, "slab_gap_eV": 4.305, "highest_filled_state_shares": {"O": 0.94, "Si": 0.0, "Hf": 0.06, "Zr": 0.0, "P": 0.0}, "lowest_empty_state_shares": {"O": 0.36, "Si": 0.0, "Hf": 0.25, "Zr": 0.39, "P": 0.0}, "threshold_shift_V": -0.753, "largest_force_left_eV_per_angstrom": 0.113, "dopants": {"P": {"effective_coordination_number": 3.95, "oxygen_bond_angstrom": 1.535, "share_of_its_oxygens_on_Si": 0.12, "share_of_its_oxygens_on_Hf": 0.62}, "Zr": {"effective_coordination_number": 4.77, "oxygen_bond_angstrom": 2.049, "share_of_its_oxygens_on_Si": 0.29, "share_of_its_oxygens_on_Hf": 0.5}}, "Si_O_Si_bridges": 43, "oxygens_on_one_Si": 10, "O_O_bonds": 0}, "structure_from_the_learned_potentials": {"cell_angstrom": [10.5, 10.5, 30.0], "elements": "O O Si O Si Si Si O O O O Si O O O O O O O Si O Si O Si O Si Si O O Si O Si O O O O O Si O O Si O Si Si O O Si O O O O Si Si O O O Si O Si O O O O O O O O Si O Si Si O Hf O O Hf O Hf O O Hf O Hf O O O O O Hf Hf O O Hf O O O O Hf O O Hf O O O O O O O Hf Hf O O O O Hf O Hf O Hf Hf O O Hf Hf Hf O O Hf O O Hf O Hf O O O O Hf O Hf O O O O O O O Zr O Zr O O O O O Zr P O O O O O O Zr O O Zr P Zr", "tags": "0111000110110110100101010110110110111100010001011111101100011000100111012211111112222121122112112121121111221221212222211222112122222111221121211111111111111111111111111", "positions_angstrom": [[1.367, 3.552, 9.133], [1.049, 5.508, 10.941], [6.994, 4.708, 9.584], [4.993, 2.668, 11.164], [2.68, 0.043, 7.338], [1.785, 3.06, 7.637], [7.221, 2.867, 6.022], [4.949, 7.122, 12.927], [8.918, 9.31, 11.084], [1.906, 1.447, 7.57], [6.421, 8.569, 11.356], [3.955, 5.985, 13.492], [5.672, 4.278, 8.725], [10.191, 1.132, 19.076], [4.422, 4.598, 12.778], [3.459, 10.0, 8.684], [3.048, 1.316, 13.131], [0.466, 3.497, 6.712], [2.461, 7.602, 8.664], [4.104, 0.371, 13.874], [6.526, 1.433, 5.621], [1.046, 6.55, 12.214], [8.234, 2.994, 7.374], [7.394, 9.68, 10.694], [9.153, 5.465, 6.644], [4.768, 4.312, 11.234], [5.991, 1.747, 12.004], [6.089, 9.77, 6.855], [6.703, 0.571, 11.201], [4.94, 8.413, 11.999], [8.081, 5.749, 8.962], [0.062, 9.247, 10.99], [1.954, 3.245, 11.829], [5.876, 3.805, 6.235], [0.593, 2.032, 13.636], [0.891, 8.006, 11.556], [6.127, 5.171, 10.902], [1.929, 4.219, 10.531], [10.291, 7.312, 7.957], [7.688, 7.738, 7.432], [4.943, 3.433, 7.546], [8.971, 0.556, 13.667], [8.811, 6.591, 7.765], [9.366, 3.856, 6.492], [3.839, 0.305, 6.19], [3.846, 8.319, 10.806], [5.399, 0.698, 6.587], [3.492, 4.66, 10.3], [9.091, 4.4, 12.319], [2.607, 3.505, 14.563], [2.45, 6.356, 13.033], [0.458, 8.671, 17.959], [8.496, 3.177, 11.542], [5.242, 8.067, 8.645], [7.872, 3.44, 10.087], [9.497, 1.929, 11.466], [3.756, 8.474, 9.216], [8.5, 3.417, 5.102], [6.584, 8.789, 8.022], [4.462, 9.629, 12.929], [1.416, 8.072, 19.103], [1.533, 9.385, 7.042], [3.312, 3.668, 7.335], [7.314, 9.8, 9.071], [5.552, 1.271, 13.556], [0.505, 9.265, 9.434], [5.182, 1.82, 7.777], [10.161, 1.087, 12.702], [7.216, 2.694, 12.522], [2.086, 2.608, 13.324], [1.046, 8.33, 8.22], [0.542, 10.478, 11.93], [8.436, 9.627, 23.363], [4.938, 0.563, 24.89], [7.887, 5.036, 17.391], [10.309, 7.862, 20.743], [1.378, 9.236, 21.296], [4.882, 5.329, 19.68], [8.553, 9.38, 21.237], [4.748, 9.361, 21.035], [8.274, 5.412, 19.475], [10.183, 5.495, 23.082], [1.431, 4.376, 23.367], [3.186, 0.239, 23.079], [3.184, 5.486, 23.072], [6.961, 1.255, 16.282], [10.186, 0.244, 23.071], [3.29, 1.082, 19.136], [1.559, 5.336, 19.594], [6.685, 6.962, 24.464], [1.433, 0.561, 24.892], [3.918, 9.359, 18.056], [2.804, 0.518, 17.169], [1.431, 3.003, 24.842], [1.526, 6.65, 21.179], [8.392, 6.902, 20.925], [4.93, 3.005, 24.845], [7.177, 2.964, 17.311], [3.183, 2.961, 22.885], [6.752, 9.305, 19.33], [6.743, 2.67, 20.796], [8.432, 5.815, 24.898], [6.539, 3.863, 19.15], [4.623, 5.45, 17.54], [0.228, 3.473, 19.027], [5.839, 3.82, 16.02], [10.184, 8.218, 22.884], [6.684, 8.216, 22.881], [8.41, 0.004, 19.61], [10.185, 6.965, 24.47], [4.934, 5.813, 24.887], [4.871, 6.824, 21.113], [10.186, 2.968, 22.884], [6.562, 6.49, 19.265], [3.185, 6.96, 24.46], [3.184, 8.212, 22.876], [10.186, 1.711, 24.465], [6.686, 0.244, 23.074], [6.685, 1.709, 24.469], [3.199, 2.488, 20.755], [8.494, 1.532, 20.984], [8.436, 0.562, 24.891], [1.434, 9.626, 23.363], [3.185, 1.71, 24.47], [6.605, 7.888, 20.791], [5.043, 1.509, 20.933], [8.434, 8.257, 24.837], [2.975, 8.052, 20.771], [4.934, 8.254, 24.834], [8.436, 3.003, 24.839], [4.934, 4.372, 23.366], [6.685, 5.491, 23.075], [8.435, 4.378, 23.369], [1.326, 4.063, 21.224], [6.841, 1.353, 19.006], [10.169, 6.077, 19.429], [1.437, 8.255, 24.836], [4.936, 9.626, 23.363], [1.515, 1.506, 21.131], [10.398, 2.489, 20.913], [1.437, 5.814, 24.893], [8.406, 4.106, 21.056], [6.68, 2.964, 22.888], [10.324, 6.458, 13.211], [9.634, 8.977, 18.885], [4.281, 5.795, 15.067], [3.911, 2.201, 16.882], [5.074, 0.082, 19.419], [5.637, 7.674, 16.554], [6.423, 5.877, 16.164], [3.197, 4.013, 19.411], [3.677, 0.006, 15.362], [10.495, 7.365, 17.017], [1.203, 2.009, 17.189], [5.035, 4.036, 21.261], [3.729, 3.96, 16.219], [1.022, 6.344, 16.412], [3.341, 6.674, 19.209], [7.564, 6.166, 14.608], [0.249, 5.411, 15.528], [9.19, 2.519, 17.331], [2.17, 7.242, 15.903], [1.134, 9.833, 17.127], [7.577, 1.695, 14.517], [1.745, 5.411, 17.44], [8.367, 3.366, 14.999], [3.85, 7.404, 17.189], [10.496, 2.268, 18.039], [9.164, 5.165, 14.169]]}, "structure_after_r2SCAN": {"cell_angstrom": [10.5, 10.5, 30.0], "elements": "O O Si O Si Si Si O O O O Si O O O O O O O Si O Si O Si O Si Si O O Si O Si O O O O O Si O O Si O Si Si O O Si O O O O Si Si O O O Si O Si O O O O O O O O Si O Si Si O Hf O O Hf O Hf O O Hf O Hf O O O O O Hf Hf O O Hf O O O O Hf O O Hf O O O O O O O Hf Hf O O O O Hf O Hf O Hf Hf O O Hf Hf Hf O O Hf O O Hf O Hf O O O O Hf O Hf O O O O O O O Zr O Zr O O O O O Zr P O O O O O O Zr O O Zr P Zr", "tags": "0111000110110110100101010110110110111100010001011111101100011000100111012211111112222121122112112121121111221221212222211222112122222111221121211111111111111111111111111", "positions_angstrom": [[1.367, 3.552, 9.133], [1.075, 5.51, 10.94], [6.999, 4.707, 9.584], [5.046, 2.663, 11.147], [2.68, 0.043, 7.338], [1.785, 3.06, 7.637], [7.221, 2.867, 6.022], [4.989, 7.091, 12.879], [8.932, 9.297, 11.078], [1.906, 1.447, 7.57], [6.427, 8.587, 11.355], [3.991, 5.973, 13.469], [5.672, 4.278, 8.725], [10.135, 1.151, 19.078], [4.444, 4.575, 12.767], [3.459, 10.0, 8.684], [3.101, 1.319, 13.083], [0.466, 3.497, 6.712], [2.461, 7.602, 8.664], [4.135, 0.382, 13.872], [6.526, 1.433, 5.621], [1.08, 6.553, 12.212], [8.234, 2.994, 7.374], [7.413, 9.681, 10.693], [9.153, 5.465, 6.644], [4.788, 4.298, 11.223], [6.037, 1.751, 12.004], [6.089, 9.77, 6.855], [6.766, 0.584, 11.207], [4.949, 8.414, 11.999], [8.081, 5.749, 8.962], [0.075, 9.248, 10.991], [1.973, 3.25, 11.828], [5.876, 3.805, 6.235], [0.652, 2.018, 13.646], [0.902, 8.009, 11.559], [6.133, 5.177, 10.894], [1.945, 4.216, 10.529], [10.291, 7.312, 7.957], [7.688, 7.738, 7.432], [4.943, 3.433, 7.546], [9.012, 0.578, 13.664], [8.811, 6.591, 7.765], [9.366, 3.856, 6.492], [3.839, 0.305, 6.19], [3.849, 8.35, 10.81], [5.399, 0.698, 6.587], [3.51, 4.64, 10.288], [9.06, 4.474, 12.313], [2.65, 3.491, 14.558], [2.491, 6.358, 13.014], [0.461, 8.694, 18.0], [8.519, 3.217, 11.551], [5.242, 8.067, 8.645], [7.885, 3.445, 10.091], [9.557, 1.998, 11.487], [3.756, 8.474, 9.216], [8.5, 3.417, 5.102], [6.584, 8.789, 8.022], [4.482, 9.595, 12.983], [1.418, 8.081, 19.136], [1.533, 9.385, 7.042], [3.312, 3.668, 7.335], [7.314, 9.8, 9.071], [5.589, 1.262, 13.548], [0.505, 9.265, 9.434], [5.182, 1.82, 7.777], [10.2, 1.108, 12.7], [7.256, 2.699, 12.532], [2.133, 2.6, 13.313], [1.046, 8.33, 8.22], [0.554, 10.494, 11.904], [8.417, 9.571, 23.404], [4.919, 0.507, 24.932], [7.853, 5.063, 17.418], [10.287, 7.851, 20.781], [1.354, 9.204, 21.338], [4.87, 5.31, 19.706], [8.553, 9.354, 21.273], [4.717, 9.324, 21.066], [8.256, 5.409, 19.513], [10.164, 5.439, 23.123], [1.413, 4.32, 23.408], [3.167, 0.183, 23.12], [3.165, 5.43, 23.114], [6.989, 1.287, 16.284], [10.167, 0.188, 23.112], [3.281, 1.104, 19.165], [1.535, 5.321, 19.628], [6.667, 6.906, 24.505], [1.415, 0.505, 24.933], [3.912, 9.402, 18.061], [2.808, 0.557, 17.196], [1.412, 2.947, 24.883], [1.508, 6.621, 21.205], [8.367, 6.879, 20.961], [4.912, 2.949, 24.886], [7.155, 2.986, 17.331], [3.165, 2.905, 22.926], [6.73, 9.304, 19.392], [6.721, 2.655, 20.826], [8.414, 5.759, 24.939], [6.523, 3.867, 19.182], [4.605, 5.472, 17.55], [0.21, 3.48, 19.06], [5.846, 3.847, 16.026], [10.166, 8.162, 22.926], [6.666, 8.16, 22.922], [8.387, -0.01, 19.655], [10.167, 6.909, 24.511], [4.916, 5.757, 24.928], [4.861, 6.776, 21.168], [10.167, 2.912, 22.925], [6.542, 6.493, 19.302], [3.167, 6.904, 24.501], [3.166, 8.156, 22.918], [10.168, 1.655, 24.506], [6.668, 0.188, 23.115], [6.667, 1.653, 24.51], [3.172, 2.478, 20.789], [8.467, 1.502, 21.036], [8.417, 0.505, 24.932], [1.416, 9.57, 23.404], [3.166, 1.654, 24.511], [6.575, 7.861, 20.831], [5.025, 1.485, 20.976], [8.416, 8.201, 24.878], [2.958, 8.022, 20.82], [4.915, 8.198, 24.876], [8.418, 2.947, 24.88], [4.916, 4.316, 23.408], [6.667, 5.435, 23.116], [8.416, 4.322, 23.41], [1.306, 4.027, 21.259], [6.823, 1.356, 19.03], [10.15, 6.086, 19.459], [1.418, 8.199, 24.877], [4.918, 9.57, 23.404], [1.487, 1.479, 21.145], [10.373, 2.464, 20.943], [1.418, 5.758, 24.934], [8.384, 4.083, 21.086], [6.661, 2.908, 22.929], [10.377, 6.462, 13.236], [9.627, 8.99, 18.915], [4.318, 5.794, 15.043], [3.926, 2.248, 16.952], [5.056, 0.08, 19.468], [5.592, 7.697, 16.579], [6.409, 5.916, 16.176], [3.181, 4.015, 19.454], [3.683, 0.084, 15.368], [10.503, 7.396, 17.045], [1.186, 2.021, 17.225], [5.022, 4.006, 21.293], [3.745, 3.981, 16.216], [1.016, 6.361, 16.445], [3.338, 6.676, 19.251], [7.579, 6.228, 14.646], [0.232, 5.433, 15.568], [9.183, 2.575, 17.329], [2.174, 7.233, 15.918], [1.147, 9.852, 17.168], [7.625, 1.715, 14.526], [1.732, 5.432, 17.474], [8.38, 3.407, 14.985], [3.82, 7.428, 17.245], [10.468, 2.291, 18.058], [9.162, 5.213, 14.18]]}, "run_times": ["melt and quench of 2 cells with the learned potential PET-MAD, 64 runs (169 atoms): 2,249 to 5,240 s each on 4 vCPUs (AMD EPYC, Intel Xeon).", "r²SCAN relaxation, 126 runs (169 atoms): 118 to 813 s each on 16 vCPUs (AMD EPYC, Intel Xeon).", "HSE06 single point, 3 runs (169 atoms): 500 to 731 s each on 16 vCPUs (AMD EPYC)."]}